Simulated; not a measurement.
{"formula": "ZnMnPa2O8", "space_group": "C2", "property": "band gap", "method": {"name": "HSE06, without phonons or spin–orbit coupling, but for the values that name the coupling", "program": "dft", "known_error": "In our tests on 44 magnetic insulators of 3d metals, HSE06 missed the measured gap, mostly an edge of absorption, by 0.7 eV on average, and was usually too wide."}, "notes": ["Whether the gap is direct is judged in the zone of the magnetic cell, which is twice as large as the crystal's primitive cell and folds its bands.", "Excitations within a partly filled d shell can absorb light far below this gap.", "That is with the moments along c, and is only an estimate, since a magnet's band edges may be other states in the two methods.", "The remaining notes are on the crystal's structure and ground state.", "Few compounds of Pa have been made, so a missing competing phase is likelier than usual.", "r²SCAN can choose the wrong magnetic order, or give one to a crystal that really has none."], "values": {"band_gap_eV": 3.14, "gap_type": "indirect", "least_direct_gap_eV": 3.19, "band_gap_with_spin_orbit_eV": 3.09}, "structure": {"cell": {"a": 6.723, "b": 10.866, "c": 5.009, "beta": 129.81}, "sites": [["Zn", "2a", 0, 0, 0], ["Mn", "2b", 0, 0.819, 0.5], ["Pa", "2a", 0, 0.5306, 0], ["Pa", "2b", 0, 0.2647, 0.5], ["O", "4c", 0.1518, 0.697, 0.4145], ["O", "4c", 0.1657, 0.11, 0.8812], ["O", "4c", 0.2341, 0.3569, 0.0227], ["O", "4c", 0.234, 0.9283, 0.4781]], "relaxed_in": "r²SCAN", "starting_structure": "a calculated one from the Alexandria database"}, "ground_state": {"method": "r²SCAN", "program": "dft", "energy_above_hull_meV_per_atom": 63, "band_gap_eV": 2.05, "band_gap_with_spin_orbit_eV": 2.0, "magnetic_order": "antiferromagnetic"}, "notes_on_the_results": {"notes": ["The gap with spin–orbit coupling is HSE06's, less the 0.05 eV that the coupling takes from the gap in r²SCAN on this structure.", "The remaining notes are on the crystal's structure and ground state.", "The crystal's relaxation began in space group I-4 with 12 atoms in the primitive cell, and didn't keep that symmetry."]}, "run_times": {"this_property": ["HSE06 single point with band energies (24 atoms, 24 k-points, bands at 5 k-points, spin-polarised): 9.5 min on 16 vCPUs (Intel Xeon)."]}}